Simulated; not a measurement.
{"formula": "Ba2ReO5(OH)", "space_group": "Cm", "property": "band gap", "method": {"name": "HSE06, without phonons or spin–orbit coupling, but for the values that name the coupling", "program": "dft", "known_error": "In our tests on 25 oxides of early transition metals to which it gave 2 to 4 eV, HSE06 missed the measured gap, mostly an edge of absorption, by 0.4 eV on average, and was usually too wide."}, "notes": ["The change that spin–orbit coupling makes to the gap is from HSE06 made self-consistent with it.", "Coordinates of k are in the reciprocal axes of the conventional cell."], "structure": {"cell": {"a": 8.04, "b": 8.718, "c": 5.599, "beta": 131.96}, "sites": [["Ba", "4b", 0, 0.2391, 0], ["Re", "2a", 0.4991, 0, 0.4942], ["O", "2a", 0.1814, 0, 0.4023], ["O", "2a", 0.2842, 0, 0.049], ["O", "2a", 0.6287, 0, 0.9136], ["O", "2a", 0.7441, 0, 0.552], ["O", "4b", 0.4669, 0.2115, 0.482], ["H", "2a", 0.1749, 0, 0.5687]], "relaxed_in": "r²SCAN", "starting_structure": "a calculated one from the Alexandria database"}, "values": {"band_gap_eV": 3.91, "gap_type": "indirect", "valence_top_at": "Γ", "conduction_bottom_at": "zone-boundary point k = (1, 0, −0.5)", "least_direct_gap_eV": 4.01, "least_direct_gap_at": "zone-boundary point k = (1, 0, −0.5)", "band_gap_with_spin_orbit_eV": 3.87, "least_direct_gap_with_spin_orbit_eV": 3.97}, "ground_state": {"method": "r²SCAN", "program": "dft", "energy_above_hull_meV_per_atom": 0, "band_gap_eV": 2.89, "band_gap_with_spin_orbit_eV": 2.86, "magnetic_order": "none"}, "run_times": {"this_property": ["HSE06 single point (10 atoms, 4×4×4 k-mesh): 19 s on 16 vCPUs (Intel Xeon).", "HSE06 single point with band energies (10 atoms, 3×3×3 k-mesh, bands at 1 k-point): 10 s on 16 vCPUs (Intel Xeon).", "HSE06+SOC single point with band energies (10 atoms, 3×3×3 k-mesh, bands at 1 k-point): 73 s on 16 vCPUs (Intel Xeon).", "Together these used 27 vCPU-minutes."]}}